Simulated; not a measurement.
{"formula": "RbEr2Cu3S5", "space_group": "Cmcm", "property": "surface energy and band edges", "of": {"face": "(0 0 1)", "terminations": ["S, with Er at 0.33 Å beneath it as cut", "RbCuS, with S at 2.23 Å beneath it as cut"]}, "method": {"name": "r²SCAN on a slab, with HSE06 for the band edges that are marked so", "program": "our DFT code", "known_error": "In our tests on ten faces, ionisation energies were on average 0.4 eV off in HSE06 and 0.8 in r²SCAN, and up to 1.1 and 1.7 too low (MgO), and seven faces' affinities 0.3 and 0.4 eV off on average, and up to 0.9 and 1.2; the surface energy is untested."}, "notes": ["The cut breaks 11.1 Rb–S (3.29 to 3.45 Å), 3.7 Cu–S (2.56 Å) and 3.7 Er–S (2.64 Å) bonds per nm², besides 7.4 Er–Cu (3.27 Å) contacts, for the two new faces together.", "The slab's two sides differ, so its energy and stress are their means, and any pair of numbers is in the order of the terminations.", "The band edges leave out the 4f levels of Er, which may really lie in the gap and set the ionisation energy or the affinity.", "The slab is bare and stoichiometric. A learned potential (PET-OMat) chose its cut and starting positions, from which r²SCAN relaxed it, with its middle held. A reconstruction may have been missed.", "The remaining notes are on the crystal's structure and ground state.", "Er is calculated as trivalent, with its 4f electrons held in the core, so their moment and levels are left out. Its PAW file is pslibrary's, regenerated with an added f projector that was set by agreement with VASP.", "r²SCAN puts Cu's and Ag's filled d levels too high, so such a compound's gap is typically 0.6 to 1.1 eV too narrow, and can close."], "values": {"mean_surface_energy_J_per_m2": 0.46, "ionisation_energy_eV": [4.35, 3.84], "electron_affinity_eV": [2.62, 2.11], "ionisation_energy_hse06_eV": [4.89, 4.46], "electron_affinity_hse06_eV": [2.43, 1.99], "mean_tensile_surface_stress_averaged_over_directions_N_per_m": 0.3, "outer_atoms_move_out_from_slab_middle_A": [{"S": -0.09}, {"Rb": -0.06, "Cu": -0.32, "S": 0.17}]}, "structure": {"cell": {"a": 3.912, "b": 13.828, "c": 16.381}, "sites": [["Rb", "4c", 0, 0.0653, 0.25], ["Er", "8f", 0, 0.1929, 0.5933], ["Cu", "4c", 0, 0.3465, 0.25], ["Cu", "8f", 0, 0.4176, 0.5371], ["S", "4c", 0, 0.762, 0.25], ["S", "8f", 0, 0.1676, 0.0687], ["S", "8f", 0, 0.4376, 0.1138]], "relaxed_in": "r²SCAN", "starting_structure": "a measured one from the Crystallography Open Database", "slab": {"atoms": 44, "thickness_A": 32.8, "surface_cell": {"a": 3.91, "b": 7.19, "gamma": 74.2}}}, "ground_state": {"method": "r²SCAN", "program": "our DFT code", "energy_above_hull_meV_per_atom": 0, "magnetic_order_without_4f_moments": "none"}, "notes_on_the_results": {"notes": ["Another cut of this face gives 0.54 J/m²."]}, "run_times": {"this_property": ["The learned potential PET-OMat, first guess at the structure, which DFT may not use (22 atoms): 8 s on 4 vCPUs (AMD EPYC).", "The learned potential PET-OMat, screening and relaxations of candidate slabs, 4 runs: from 61 s (at most 128 atoms, 1 face) to 4.9 min (at most 128 atoms, 13 faces) on 16 vCPUs, summing to 9.8 min.", "Our DFT code, r²SCAN relaxation in a fixed cell, 8 runs (cell with vacuum): from 18 s (44 atoms, 5 k-points, 5 steps) to 2.4 min (88 atoms, 10 k-points, 6 steps) on 16 vCPUs (Intel Xeon), summing to 8.8 min.", "Our DFT code, r²SCAN single point, 10 runs: from 21 s (44 atoms, 12 k-points, cell with vacuum) to 2.6 min (132 atoms, 6 k-points, cell with vacuum) on 16 vCPUs (Intel Xeon), summing to 9.7 min.", "Our DFT code, r²SCAN single point, 7 runs: from 31 s (22 atoms, 48 k-points) to 68 s (22 atoms, 18 k-points, cell with vacuum) on 4 vCPUs (Intel Xeon), summing to 5.0 min.", "Our DFT code, r²SCAN single point with band energies, 4 runs (cell with vacuum): from 2.2 min (44 atoms, 18 k-points, bands at 32 k-points) to 6.2 min (132 atoms, 6 k-points, bands at 12 k-points) on 16 vCPUs (Intel Xeon), summing to 16 min.", "Our DFT code, r²SCAN single point with band energies, 2 runs (22 atoms, bands at 1 k-point): 24 s (20 k-points) and 29 s (24 k-points) on 4 vCPUs (Intel Xeon).", "Our DFT code, HSE06 single point with band energies (22 atoms, 24 k-points, bands at 2 k-points): 4.1 min on 16 vCPUs (Intel Xeon).", "Our DFT code, HSE06 single point (88 atoms, 2 k-points, cell with vacuum): 37 min on 32 vCPUs (Intel Xeon).", "Our DFT code, HSE06 single point, 3 runs (cell with vacuum): from 3.5 min (22 atoms, 8 k-points) to 26 min (44 atoms, 4 k-points) on 16 vCPUs (Intel Xeon), summing to 55 min.", "Together these used 48 vCPU-hours.", "These runs were for 4 cuts of its faces together."]}}